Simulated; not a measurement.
{"formula": "Ni3Pt5", "space_group": "P4/mmm", "property": "surface energy and work function", "of": {"face": "(1 0 0)", "terminations": ["Ni2Pt2, with NiPt3 at 1.36 Å beneath it as cut", "NiPt3, with Ni2Pt2 at 1.36 Å beneath it as cut"]}, "method": {"name": "r²SCAN on a slab", "program": "dft", "known_error": "In our r²SCAN tests on four faces of Fe and Ni, work functions were 0.25 to 1.0 eV too low, and Fe's mean surface energy matched measurement; other magnets' are untested."}, "notes": ["The slab was started in the crystal's magnetic order, and no other was tried at the face.", "The surface stress is rough: in our test on one face of a metal, it went from 0.8 to 1.9 N/m with the mesh and the thickness.", "The moments are sizes, for each element's outermost atoms, however deep those lie. Each is within a sphere whose radius is about 0.4 of its atom's shortest bond, so a change in that bond at the face changes the value by that alone.", "The cut breaks 29.9 Ni–Pt (2.60 to 2.62 Å), 22.5 Pt–Pt (2.73 to 2.84 Å) and 7.5 Ni–Ni (2.73 Å) bonds per nm², for the two new faces together.", "The slab's two sides differ, so its energy and stress are their means, and any pair of numbers is in the order of the terminations.", "The slab is bare and stoichiometric. A learned potential (PET-OMat) chose its cut and starting positions, from which r²SCAN relaxed it, with its middle held. A reconstruction may have been missed, and no other thickness was tried.", "The values leave out spin–orbit coupling.", "The remaining notes are on the crystal's structure and ground state.", "r²SCAN can give a metal moments that are too large, or that the real one lacks, and can choose the wrong order."], "structure": {"cell": {"a": 2.731, "c": 14.679}, "sites": [["Ni", "1a", 0, 0, 0], ["Ni", "2h", 0.5, 0.5, 0.3791], ["Pt", "1b", 0, 0, 0.5], ["Pt", "2g", 0, 0, 0.2606], ["Pt", "2h", 0.5, 0.5, 0.1187]], "relaxed_in": "r²SCAN", "starting_structure": "a calculated one from the Alexandria database", "slab": {"atoms": 32, "thickness_A": 10.9, "surface_cell": {"a": 2.73, "b": 14.68, "gamma": 90.0}}}, "values": {"mean_surface_energy_J_per_m2": 2.18, "work_function_eV": [4.69, 4.77], "mean_tensile_surface_stress_averaged_over_directions_N_per_m": 1.2, "outer_atoms_move_out_from_slab_middle_A": [{"Ni": -0.18, "Pt": -0.08}, {"Ni": -0.26, "Pt": -0.07}], "moment_within_spheres_of_topmost_atoms_μB": [{"Ni": 1.21, "Pt": 0.35}, {"Ni": 1.19, "Pt": 0.37}], "their_moment_within_spheres_in_the_crystal_μB": [{"Ni": 1.02, "Pt": 0.34}, {"Ni": 1.07, "Pt": 0.36}]}, "ground_state": {"method": "r²SCAN", "program": "dft", "energy_above_hull_meV_per_atom": 1, "magnetic_order": "ferromagnetic"}, "notes_on_the_results": {"notes": ["Another cut of this face gives 2.18 J/m²."]}, "run_times": {"this_property": ["The learned potential PET-OMat, first guess at the structure, which DFT may not use (8 atoms): 8 s on 4 vCPUs (AMD EPYC).", "The learned potential PET-OMat, screening and relaxations of candidate slabs, 3 runs (at most 96 atoms): from 22 s (1 face) to 2.6 min (15 faces) on 16 vCPUs (AMD EPYC), summing to 3.6 min.", "r²SCAN relaxation in a fixed cell, 4 runs (spin-polarised, cell with vacuum): from 17 s (8 atoms, 196 k-points, 4 steps) to 3.1 min (40 atoms, 28 k-points, 5 steps) on 16 vCPUs (AMD EPYC), summing to 8.6 min.", "r²SCAN single point, 6 runs (spin-polarised): from 23 s (8 atoms, 2,000 k-points) to 4.6 min (32 atoms, 80 k-points, cell with vacuum) on 16 vCPUs (AMD EPYC), summing to 11 min.", "r²SCAN single point (8 atoms, 400 k-points, spin-polarised, cell with vacuum): 51 s on 4 vCPUs (AMD EPYC).", "Together these used 6.2 vCPU-hours.", "These runs were for 4 cuts of its faces together."]}}